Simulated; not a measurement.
{"formula": "K2CaCu6O2(AsO4)4", "space_group": "C2", "property": "magnetic ground state among collinear orders", "method": {"name": "r²SCAN+U (U = 3 eV on Cu)", "program": "dft", "known_error": "It can choose the wrong order, or give one to a crystal that really has none, and on three antiferromagnets of divalent Cu in our tests, r²SCAN with a U made the strongest coupling 1.3 to 1.9 times the measured one. Its competing phases and elements may have used any of our builds. Put on one zero, their energies agreed within 0.13 meV per atom in nine of ten, but about one magnetic run in fifty ended in another state."}, "notes": ["The moments are spins alone, and a site's is that within a sphere whose radius is about 0.4 of its atom's shortest bond.", "A label such as Cu1 counts that element's sites, in the structure's order.", "In our tests on ten oxides and oxychlorides of divalent Cu, the gap in r²SCAN with a U missed measured ones by 0.4 eV on average, and was from 1.0 too narrow to 0.4 too wide."], "caution": "Some of these results are doubtful; see the notes after them.", "structure": {"cell": {"a": 17.373, "b": 5.658, "c": 8.564, "beta": 93.13}, "sites": [["K", "4c", 0.2031, 0, 0.7916], ["Ca", "2a", 0, 0.0574, 0], ["Cu", "2b", 0, 0.3036, 0.5], ["Cu", "2b", 0, 0.7929, 0.5], ["Cu", "4c", 0.0837, 0.5216, 0.2308], ["Cu", "4c", 0.1775, 0.4671, 0.5256], ["As", "4c", 0.0896, 0.5158, 0.8497], ["As", "4c", 0.1456, 0.0073, 0.3515], ["O", "4c", 0.0172, 0.3334, 0.7788], ["O", "4c", 0.0627, 0.7985, 0.8453], ["O", "4c", 0.0758, 0.0426, 0.4848], ["O", "4c", 0.0737, 0.554, 0.4557], ["O", "4c", 0.1097, 0.3999, 0.0302], ["O", "4c", 0.1108, 0.8708, 0.1885], ["O", "4c", 0.1708, 0.4807, 0.7516], ["O", "4c", 0.1761, 0.2871, 0.3201], ["O", "4c", 0.2166, 0.8451, 0.4439]], "relaxed_in": "r²SCAN+U (U = 3 eV on Cu)", "starting_structure": "a calculated one from the Materials Cloud three-dimensional crystals database, as copied in the data set Massive Atomic Diversity"}, "values": {"magnetic_order": "ferrimagnetic", "kind_of_order_is_decided_in_this_method": false, "net_moment_μB_per_formula_unit": 2.0, "magnetisation_T": 0.055, "site_moments_μB": {"Cu1": 0.72, "Cu2": 0.68, "Cu3": 0.71, "Cu4": -0.69, "O1": 0.04, "O3": 0.09, "O4": 0.16, "O5": 0.05, "O7": -0.04, "O9": -0.04}, "list_of_orders": [{"order": "the ground state's order (spins opposed in none of the Cu1–Cu2 pairs at 2.78 Å, all of the Cu3–Cu4 pairs at 2.93 Å, all of the Cu2–Cu4 pairs at 3.58 Å, none of the Cu4–Cu4 pairs at 3.84 Å and none of the Cu3–Cu3 pairs at 4.79 Å)", "energy_meV_per_magnetic_atom": -13.0}, {"order": "spins opposed in none of the Cu1–Cu2 pairs at 2.78 Å, all of the Cu3–Cu4 pairs at 2.93 Å, all of the Cu2–Cu4 pairs at 3.58 Å, none of the Cu4–Cu4 pairs at 3.84 Å and all of the Cu3–Cu3 pairs at 4.79 Å", "energy_meV_per_magnetic_atom": -12.5}, {"order": "spins opposed in none of the Cu1–Cu2 pairs at 2.78 Å, all of the Cu3–Cu4 pairs at 2.93 Å, all of the Cu2–Cu4 pairs at 3.58 Å, all of the Cu4–Cu4 pairs at 3.84 Å and none of the Cu3–Cu3 pairs at 4.79 Å", "energy_meV_per_magnetic_atom": -11.8}, {"order": "spins opposed in all of the Cu1–Cu2 pairs at 2.78 Å, none of the Cu3–Cu4 pairs at 2.93 Å, all of the Cu2–Cu4 pairs at 3.58 Å, all of the Cu4–Cu4 pairs at 3.84 Å and all of the Cu3–Cu3 pairs at 4.79 Å", "energy_meV_per_magnetic_atom": -11.5}, {"order": "parallel spins", "energy_meV_per_magnetic_atom": 0}]}, "ground_state": {"method": "r²SCAN+U", "program": "dft", "energy_above_hull_meV_per_atom": 0}, "notes_on_the_results": {"notes": ["By their coarse meshes of k-points, the list's energies can be several meV off.", "The magnetic order is undecided, since the lowest states are too close to rank with confidence. One of them has opposed spins and no net moment, and the values are for another. Spins are parallel out to 2.89 Å, and opposed in all of the Cu3–Cu4 pairs at 2.95 Å and in none of the Cu1–Cu3 pairs at 3.05 Å.", "This is the lowest state found from 46 collinear starts. The list's distances and energies, per Cu, are from rougher runs with fewer k-points, on the structure relaxed from parallel spins. With the two compared states relaxed and with the full k-points, this state lies 14.1 meV per Cu below parallel spins. The list leaves out further states, from −11.6 up.", "The electrons with a U may settle in several states, and this is the lowest that a search found in this cell."]}}